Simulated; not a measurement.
{"formula": "FeNi14Rh", "space_group": "Amm2", "property": "magnetocrystalline anisotropy and orbital moments", "method": {"name": "r²SCAN with spin–orbit coupling, in the projected form, by second variation, summed by tetrahedra", "program": "dft", "known_error": "On 20 ferromagnetic metals in our tests, given their measured structures and orders, it had the measured easy direction for 16 and the anisotropy constant within a factor of two for 10, but another order can reverse its sign. r²SCAN has no unique form for spins that can tilt. On 60 random magnets with small cells, in the DFT code but with smearing, older PAW data and coarser k-meshes, the spin–orbit part in its multicollinear form, which we trust less, differed from the projected form's by a median of 21%, and had the other sign for 6. In the projected form, second variation came within 10% of self-consistent runs for 56 of the 58 of those that had both."}, "notes": ["The anisotropy field is 2K/M, the magnetic hardness is √(K/μ₀M²), and the bound on the energy product is for a coercivity as large as that field.", "The anisotropy is for 0 K, and includes the dipolar energy. We haven't tested the orbital moments against measurements.", "An element's sites are numbered as they come in the structure.", "The remaining notes are on the crystal's structure and ground state.", "r²SCAN puts the magnetic metals Cr, Fe and Co too low in energy beside many of their compounds, so one that has been made can seem unstable, most of all where that element is among its competing phases.", "r²SCAN can give a metal moments that are too large, or that the real one lacks, and can choose the wrong order."], "caution": "The crystal's structure or ground state is in some doubt; see the notes after the results.", "structure": {"cell": {"a": 8.129, "b": 4.973, "c": 8.625}, "sites": [["Fe", "2a", 0, 0, 0], ["Ni", "2b", 0.5, 0, 0.1677], ["Ni", "2b", 0.5, 0, 0.6674], ["Ni", "4c", 0.2504, 0, 0.835], ["Ni", "4c", 0.2535, 0, 0.3329], ["Ni", "4d", 0, 0.249, 0.2488], ["Ni", "4e", 0.5, 0.2504, 0.9165], ["Ni", "8f", 0.2541, 0.247, 0.0847], ["Rh", "2a", 0, 0, 0.4986]], "relaxed_in": "r²SCAN", "starting_structure": "a calculated one from the Alexandria database"}, "values": {"anisotropy_constant_MJ_per_m3": 0.27, "anisotropy_energy_meV_per_magnetic_atom": 0.02, "easy_axis": "c", "hard_axis": "a", "direction_is_clear_of_the_k_point_error": true, "anisotropy_field_T": 0.71, "magnetic_hardness_parameter": 0.61, "bound_on_the_energy_product_kJ_per_m3": 183, "spin_magnetisation_T": 0.96, "orbital_moments_μB": {"spins along c": {"Fe": 0.057, "Ni1": 0.047, "Ni2": 0.065, "Ni3": 0.055, "Ni4": 0.059, "Ni5": 0.048, "Ni6": 0.05, "Ni7": 0.053, "Rh": 0.041}, "spins along b": {"Fe": 0.052, "Ni1": 0.046, "Ni2": 0.063, "Ni3": 0.06, "Ni4": 0.06, "Ni5": 0.043, "Ni6": 0.05, "Ni7": 0.051, "Rh": 0.043}}}, "ground_state": {"method": "r²SCAN", "program": "dft", "energy_above_hull_meV_per_atom": 32, "magnetic_order": "ferromagnetic"}, "notes_on_the_results": {"notes": ["Spin–orbit coupling is added to the collinear state by second variation. In r²SCAN the spin moments within atomic spheres are Fe 3.15, Ni1 0.77, Ni2 0.85, Ni3 0.86, Ni4 0.83, Ni5 0.79, Ni6 0.84, Ni7 0.83, Rh 0.72 μB. The magnetic atoms are taken to be those of Fe, Ni1, Ni2, Ni3, Ni4, Ni5, Ni6 and Ni7.", "The easiest direction is c. Spins along b cost 0.0196 meV per magnetic atom more, and along a, the hardest, 0.0542. The barrier between the first two is K = 0.271 MJ/m³, to within about 0.070 from the k-points and how they are summed.", "In meV per magnetic atom, the energy along b less that along c is made of +0.0142 from spin–orbit coupling in second variation with smearing, +0.0053 from removing the smearing and +0.0001 from the dipolar fields between the atoms (without a sample's shape). Half the change in each element's spin–orbit energy is Fe +0.0128, Ni −0.0083, Rh +0.0096. That splits what two elements cause together equally between them, and would add up to the first part if second order were exact.", "Orbital moments are means over a site's atoms, projected on orthogonalised (Löwdin) atomic orbitals, in second variation, and positive where parallel to the atom's spin.", "The dipolar part is summed over the spin density of the run without spin–orbit coupling. It leaves out each atom's field on itself, taking an atom to be all the points that lie nearest to it.", "In its projected form, r²SCAN sees the spin density only along the direction that is being tested, so a tilt of the spins away from that direction has no exchange field.", "The finest k-mesh has 6,912 points. The directions' energies are summed on it by tetrahedra, which have no smearing but converge more slowly with the k-mesh. The density, the spin and orbital moments and the elements' shares have a Gaussian smearing of 0.1 eV. The PAW data and the cutoff, of 561 eV, are the defaults of the DFT code.", "The remaining notes are on the crystal's structure and ground state.", "The ground state leaves out spin–orbit coupling, which is strong on Rh, and can change or remove the moments, and with them the order and any gap."]}, "run_times": {"this_property": ["r²SCAN single point (16 atoms, 256 k-points, spin-polarised): 73 s on 8 vCPUs (Intel Xeon).", "NumPy and SciPy, dipolar sum over the spin density: 6 s on 8 vCPUs (Intel Xeon).", "r²SCAN single point with force-theorem magnetic anisotropy, continued from the converged state, 2 runs (16 atoms, 256 k-points, spin-polarised): 12 min (2,048-point k-mesh for the non-self-consistent bands) and 32 min (6,912-point k-mesh for the non-self-consistent bands) on 8 vCPUs (Intel Xeon).", "Together these used 6.0 vCPU-hours."]}}